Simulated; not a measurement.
{"step": "Ti(NH3)Cl4* → TiCl4* + NH3*", "face": "TiN(100)", "about": "Part of a network of reactions for the thermal atomic layer deposition of TiN on itself. The slab was cut from the crystal at rev-vdW-DF2's lattice (a = 4.230 Å), and is 6.4 Å thick, with its lowest 50% of atoms held and N and Ti outermost. In rev-vdW-DF2 it had the lowest surface energy of 6 endings with the film's own formula, of 6 low-index faces that aren't polar, each in its smallest cell. In rev-vdW-DF2's tests of this slab with Cl, CO and an adatom, a finer k-mesh than the energies' moved an energy of adsorption by up to 0.03 eV (1.4%), a wider cell (where the site was the same) by 0.010 eV (0.5%), and more held layers by 0.12 eV (6.2%), where the percentages are of those energies' mean size. Its low work function can bring the program's warning of density in the vacuum, but 7.5 Å more vacuum moved the energies of NH₃, NH₂ and Br by under 0.001 eV (0.1% of their binding). Vibrations are taken on a rigid slab, so by the reduced mass the stretch of a bond to one of its N, other than H's, can be a quarter or more too low.", "method": "Plane-wave PAW DFT in our DFT code. rev-vdW-DF2 made the structures and vibrations, from starts that learned potentials proposed, and r²SCAN+rVV10, optB88-vdW and RPBE are single points on those structures. optB88-vdW is close kin to rev-vdW-DF2, so their agreement shows little, and RPBE has no dispersion, so it binds large fragments too weakly. A star marks what is adsorbed. Each fragment is alone in its cell on a clean face, where a film that grows is crowded and rough. Energies are electronic, with no zero-point energy unless they say so. The slab is Ti48N48, with its lowest 48 atoms held, in a cell of 1.07 nm² by 27.5 Å, with a dipole correction. Its k-mesh is 2×2 shifted for structures and 3×3 for energies, which are extrapolated from a Gaussian smearing of 0.2 eV. Each energy had a search for lower electronic states. rev-vdW-DF2's also tested for a magnet, and the other methods have spin only where it found one. Wavenumbers are with the slab held still, so by the reduced mass the stretch of a bond to one of its atoms is too low, by up to about half where that atom is much the lighter. Reactants and products are each at their lowest found, and apart, from runs that aren't among those timed here. For a metal complex that any cycle doses, a whole silane, H2, O2, O3 and N2O, that is only among the forms in which it lands from the gas. Atoms count as bonded within 1.22 times the sum of their covalent radii plus 0.1 Å, and hollows of different stacking aren't told apart.", "search": "The learned potential PET-MAD began 18 scans and 40 guesses with the bonds half made, and refined the lowest, which it also tried at 24 other places. Another learned potential climbed from 32 copies of the lowest tops. DFT tried 4 of the lowest paths, and a lower one may exist. Moves between sites and conformers are taken to be faster than the step. One calculator jumped between all these structures, which is the likely cause of any warning on its trajectory's energy.", "known_errors": ["Against 15 barriers of small molecules on Ru, Rh, Ir and NiAl, derived from measurements (three are those of functionals that match molecular beams, one of them RPBE), the mean absolute error was 0.41 eV (46% of the mean size) in rev-vdW-DF2, 0.50 (55%) in r²SCAN+rVV10, 0.35 (39%) in optB88-vdW and 0.16 (18%) in RPBE. On average rev-vdW-DF2 put the 7 from the gas 0.56 eV (77%) too low, the 5 splittings on the surface 0.29 eV (31%) too low and the 3 recombinations 0.28 eV (22%) too high. In rev-vdW-DF2, 29 differences between them of over 0.2 eV (0.87 on average) were 58% off, and 86% had the right sign. So rev-vdW-DF2 missed our pass mark (0.2 eV and 25%, with differences under 50% off and 85% right in sign). RPBE met it. Trends between faces are barely tested. No measured case had a halogen, a precursor or a large ligand, or was on Mo or a silicide.", "In all 26 whole reactions that were checked against tabulated enthalpies (of metal halides, carbonyls and RuO₄), all four methods put the way from the gaseous precursor to the film too far uphill, by a mean 1.6 to 1.9 eV a molecule (47% to 57% of the mean size). Their spread doesn't show this error, and how it's shared among the steps is unknown.", "A random 162 steps were searched again on PET-MAD alone, about three times as hard and from another seed. In rev-vdW-DF2 its top was over 0.1 eV lower (about 14% of a typical barrier) in 24, and that much higher in 11. Only 10 of the lower ones were converged saddles that lead to the products, and those were at most 0.5 eV lower.", "As a test of the program alone, VASP made r²SCAN+rVV10 single points on the same structures for 1099 steps of smaller fragments without spin. Its barriers differed from our DFT code's by a mean 0.004 eV (0.6% of their mean size), and by at most 0.03."], "outcome": "On the lowest proposed path DFT couldn't converge this step's saddle, so the barrier is only an estimate, which may be too high or too low. The top is no stationary point: DFT relaxed it with its reacting coordinates held where PET-MAD's path was highest, and with springs on any other bond within the adsorbate that was about to part. ", "reaction_energy_eV": {"rev-vdW-DF2": 0.13, "r²SCAN+rVV10": 0.16, "optB88-vdW": 0.14, "RPBE": 0.2, "range": "0.07 eV, 44% of their mean size (0.03 eV without RPBE)", "signs": "agree"}, "in_rev-vdW-DF2": {"apart": {"Ti(NH3)Cl4*": "Ti to 1 N and 4 Ti; Cl to 1 Ti (×4)", "TiCl4*": "Ti to 1 N and 4 Ti; Cl to 1 Ti (×4)", "NH3*": "N to 1 Ti"}, "at_the_top": {"bonds_to_the_slab_Å": {"Ti1–N(s)": [1.96], "Ti1–Ti(s)": [3.01, 3.01, 3.01, 3.01], "Cl2–Ti(s)": [2.51], "Cl3–Ti(s)": [2.5], "Cl4–Ti(s)": [2.51], "Cl5–Ti(s)": [2.5]}, "own_bonds_Å": {"Ti1–Cl2": 2.38, "Ti1–Cl3": 2.39, "Ti1–Cl4": 2.38, "Ti1–Cl5": 2.39, "N6–H7": 1.02, "N6–H8": 1.02, "N6–H9": 1.02}, "bader_charge_e": -0.9, "bader_charges_e": {"Ti1": 1.7, "Cl2": -0.65, "Cl3": -0.65, "Cl4": -0.65, "Cl5": -0.65, "N6": -1.01, "H7": 0.33, "H8": 0.34, "H9": 0.33}, "work_function_eV": {"clean": 3.17, "with_it": 4.7}, "d_band_centre_of_the_bonded_atoms_when_clean_eV": 0.79, "largest_move_of_a_slab_atom_Å": 0.2, "wavenumbers_cm-1": "28i 26 63 69 83 86 90 110 155 157 165 169 188 189 194 203 249 250 337 338 353 986 1607 1613 3358 3483 3489"}}, "notes": ["Another path has a saddle in rev-vdW-DF2, at +0.68 eV from this top."], "notes_on_the_results": {"doubts": ["The minimum just after the top lies 0.32 eV below the products apart, so the way back from there is that much higher."]}, "run_times": ["a search for a fragment's poses with the learned potential PET-MAD (105 atoms): 440 s on 16 vCPUs (Intel Xeon).", "a search for a step's saddles with the learned potential PET-MAD (105 atoms): 1,734 s on 16 vCPUs (AMD EPYC).", "rev-vdW-DF2 search for a saddle and its ends in our DFT code, with the learned potential PET-MAD choosing the steps, 2 runs (105 atoms): 2,390 to 4,107 s each on 16 vCPUs (Intel Xeon).", "rev-vdW-DF2 relaxation of a slab in our DFT code (96 atoms): 72 s on 16 vCPUs (Intel Xeon).", "rev-vdW-DF2 single point on a slab in our DFT code, with a search for lower electronic states, 3 runs (96 to 105 atoms): 30 to 1,072 s each on 16 vCPUs (AMD EPYC, Intel Xeon).", "r²SCAN+rVV10 single point on a slab in our DFT code, with a search for lower electronic states, 2 runs (96 to 105 atoms): 222 to 619 s each on 16 vCPUs (AMD EPYC, Intel Xeon).", "optB88-vdW single point on a slab in our DFT code, with a search for lower electronic states, 2 runs (96 to 105 atoms): 52 to 200 s each on 16 vCPUs (AMD EPYC, Intel Xeon).", "RPBE single point on a slab in our DFT code, with a search for lower electronic states, 2 runs (96 to 105 atoms): 44 to 204 s each on 16 vCPUs (AMD EPYC, Intel Xeon).", "searches for saddles and their ends with a learned potential, and not DFT (105 atoms): 21 s on one shared H100.", "rev-vdW-DF2 force constants of an adsorbate by finite differences in our DFT code, 2 runs (105 atoms): 369 to 1,454 s each on 16 vCPUs (AMD EPYC, Intel Xeon)."]}